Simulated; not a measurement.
{"series": "The ions of MoCpCl(CO)ₙ, in the gas", "what_changes": "the number of CO ligands, n", "about": "These values are gathered from the members' own records, and the series may have further members that aren't given here. A pair of members is compared in the methods that have both. The methods disagree on it if two put it in opposite orders, each by more than any stated margin, and it's otherwise too close to tell if one is within that margin. Signs are counted likewise. A percentage is null where the mean size is within the margin. Agreement between methods doesn't show that they're right.", "quantities": [{"quantity": "the vertical ionisation energy, in eV", "methods_and_checks": ["Single points in PySCF, in a triple-zeta basis with diffuse functions (quadruple zeta for CCSD(T)), on ωB97X-D3(BJ) structures, with a shared spin–orbit shift and, unless the value is vertical, zero-point energy. A member may never have been made. The check that follows covers only the members that are marked as within it. On 24 measured vertical ionisation energies of transition metals' compounds (d⁰ and d¹⁰ halides and oxides, metallocenes and two carbonyls), ωB97M-V is off by a mean of 0.22 eV (2.3%), which passes the limit of 5% that was set beforehand, as do its trends."], "members": [{"member": "MoCpCl", "ωB97M-V": 6.81, "PBE0-D3(BJ)": 6.67, "r²SCAN-D4": 6.65, "B2GP-PLYP-D3(BJ)": 6.78, "CCSD(T)": 6.81}, {"member": "MoCpCl(CO)", "ωB97M-V": 7.33, "PBE0-D3(BJ)": 7.4, "r²SCAN-D4": 7.38, "B2GP-PLYP-D3(BJ)": 7.32, "CCSD(T)": 7.34}, {"member": "MoCpCl(CO)2", "note": "The triplet of MoCpCl(CO)2 lies too close to its singlet to be sure of its spin.", "ωB97M-V": 7.44, "PBE0-D3(BJ)": 7.43, "r²SCAN-D4": 7.38, "B2GP-PLYP-D3(BJ)": 7.5}, {"member": "MoCpCl(CO)3", "ωB97M-V": 7.9, "PBE0-D3(BJ)": 7.93, "r²SCAN-D4": 7.92, "B2GP-PLYP-D3(BJ)": 8.01}], "agreement": {"margin": 0.05, "all methods": {"on_each_member's_sign": {"agree": 4, "disagree": 0}, "on_each_pair's_order": {"agree": 5, "disagree": 0, "too_close_to_tell": 1}}, "PBE0-D3(BJ) against ωB97M-V": {"on_each_member's_sign": {"agree": 4, "disagree": 0}, "on_each_pair's_order": {"agree": 5, "disagree": 0, "too_close_to_tell": 1}, "mean_difference": -0.0125, "mean_absolute_difference_as_percent_of_the_mean_size": 0.8, "mean_absolute_difference_in_changes_between_members_as_percent_of_their_mean_size": 19.8}, "r²SCAN-D4 against ωB97M-V": {"on_each_member's_sign": {"agree": 4, "disagree": 0}, "on_each_pair's_order": {"agree": 5, "disagree": 0, "too_close_to_tell": 1}, "mean_difference": -0.0375, "mean_absolute_difference_as_percent_of_the_mean_size": 1.0, "mean_absolute_difference_in_changes_between_members_as_percent_of_their_mean_size": 21.0}, "B2GP-PLYP-D3(BJ) against ωB97M-V": {"on_each_member's_sign": {"agree": 4, "disagree": 0}, "on_each_pair's_order": {"agree": 6, "disagree": 0}, "mean_difference": 0.0325, "mean_absolute_difference_as_percent_of_the_mean_size": 0.7, "mean_absolute_difference_in_changes_between_members_as_percent_of_their_mean_size": 14.5}, "CCSD(T) against ωB97M-V": {"on_each_member's_sign": {"agree": 2, "disagree": 0}, "on_each_pair's_order": {"agree": 1, "disagree": 0}, "mean_difference": 0.005, "mean_absolute_difference_as_percent_of_the_mean_size": 0.1, "mean_absolute_difference_in_changes_between_members_as_percent_of_their_mean_size": 1.9}}}, {"quantity": "the adiabatic ionisation energy, in eV", "methods_and_checks": ["Single points in PySCF, in a triple-zeta basis with diffuse functions (quadruple zeta for CCSD(T)), on ωB97X-D3(BJ) structures, with a shared spin–orbit shift and, unless the value is vertical, zero-point energy. A member may never have been made. Each ion has the lowest form that any start reached. Other isomers weren't searched for, and may lie lower. The check that follows covers only the members that are marked as within it. On 23 measured adiabatic ionisation energies of transition metals' compounds (small oxides, carbonyls, Cp compounds and three monofluorides), ωB97M-V is off by a mean of 0.22 eV (2.9%), which passes the limit of 5% that was set beforehand, as do its trends."], "members": [{"member": "MoCpCl", "ωB97M-V": 6.64, "PBE0-D3(BJ)": 6.5, "r²SCAN-D4": 6.48, "B2GP-PLYP-D3(BJ)": 6.59, "CCSD(T)": 6.62}, {"member": "MoCpCl(CO)", "note": "The quartet of MoCpCl(CO)⁺ lies too close to its doublet to be sure of its spin.", "ωB97M-V": 6.9, "PBE0-D3(BJ)": 6.94, "r²SCAN-D4": 6.97, "B2GP-PLYP-D3(BJ)": 6.85, "CCSD(T)": 6.89}, {"member": "MoCpCl(CO)2", "note": "The triplet of MoCpCl(CO)2 lies too close to its singlet to be sure of its spin.", "ωB97M-V": 7.02, "PBE0-D3(BJ)": 7.11, "r²SCAN-D4": 7.16, "B2GP-PLYP-D3(BJ)": 7.21}, {"member": "MoCpCl(CO)3", "ωB97M-V": 7.34, "PBE0-D3(BJ)": 7.5, "r²SCAN-D4": 7.56, "B2GP-PLYP-D3(BJ)": 7.58}], "agreement": {"margin": 0.05, "all methods": {"on_each_member's_sign": {"agree": 4, "disagree": 0}, "on_each_pair's_order": {"agree": 6, "disagree": 0}}, "PBE0-D3(BJ) against ωB97M-V": {"on_each_member's_sign": {"agree": 4, "disagree": 0}, "on_each_pair's_order": {"agree": 6, "disagree": 0}, "mean_difference": 0.0375, "mean_absolute_difference_as_percent_of_the_mean_size": 1.5, "mean_absolute_difference_in_changes_between_members_as_percent_of_their_mean_size": 42.8}, "r²SCAN-D4 against ωB97M-V": {"on_each_member's_sign": {"agree": 4, "disagree": 0}, "on_each_pair's_order": {"agree": 6, "disagree": 0}, "mean_difference": 0.0675, "mean_absolute_difference_as_percent_of_the_mean_size": 2.1, "mean_absolute_difference_in_changes_between_members_as_percent_of_their_mean_size": 54.5}, "B2GP-PLYP-D3(BJ) against ωB97M-V": {"on_each_member's_sign": {"agree": 4, "disagree": 0}, "on_each_pair's_order": {"agree": 6, "disagree": 0}, "mean_difference": 0.0825, "mean_absolute_difference_as_percent_of_the_mean_size": 1.9, "mean_absolute_difference_in_changes_between_members_as_percent_of_their_mean_size": 50.0}, "CCSD(T) against ωB97M-V": {"on_each_member's_sign": {"agree": 2, "disagree": 0}, "on_each_pair's_order": {"agree": 1, "disagree": 0}, "mean_difference": -0.015, "mean_absolute_difference_as_percent_of_the_mean_size": 0.2, "mean_absolute_difference_in_changes_between_members_as_percent_of_their_mean_size": 3.8}}}, {"quantity": "the adiabatic electron affinity, in eV", "methods_and_checks": ["Single points in PySCF, in a triple-zeta basis with diffuse functions (quadruple zeta for CCSD(T)), on ωB97X-D3(BJ) structures, with a shared spin–orbit shift and, unless the value is vertical, zero-point energy. A member may never have been made. Each ion has the lowest form that any start reached. Other isomers weren't searched for, and may lie lower. The check that follows covers only the members that are marked as within it. On 36 measured adiabatic electron affinities of transition metals' compounds (mostly oxides and carbonyls, with only two halides), ωB97M-V is off by a mean of 0.20 eV (9.8%), which passes the limit of 12% that was set beforehand, as do its trends."], "members": [{"member": "MoCpCl", "ωB97M-V": 0.92, "PBE0-D3(BJ)": 0.74, "r²SCAN-D4": 0.75, "B2GP-PLYP-D3(BJ)": 0.99, "CCSD(T)": 1.02}, {"member": "MoCpCl(CO)", "ωB97M-V": 1.47, "PBE0-D3(BJ)": 1.49, "r²SCAN-D4": 1.49, "B2GP-PLYP-D3(BJ)": 1.73, "CCSD(T)": 1.63}, {"member": "MoCpCl(CO)2", "note": "The triplet of MoCpCl(CO)2 lies too close to its singlet to be sure of its spin.", "ωB97M-V": 2.12, "PBE0-D3(BJ)": 2.2, "r²SCAN-D4": 2.26, "B2GP-PLYP-D3(BJ)": 2.23}, {"member": "MoCpCl(CO)3", "ωB97M-V": 1.47, "PBE0-D3(BJ)": 1.65, "r²SCAN-D4": 1.83, "B2GP-PLYP-D3(BJ)": 1.64}], "agreement": {"margin": 0.05, "all methods": {"on_each_member's_sign": {"agree": 4, "disagree": 0}, "on_each_pair's_order": {"agree": 5, "disagree": 1}}, "PBE0-D3(BJ) against ωB97M-V": {"on_each_member's_sign": {"agree": 4, "disagree": 0}, "on_each_pair's_order": {"agree": 5, "disagree": 0, "too_close_to_tell": 1}, "mean_difference": 0.025, "mean_absolute_difference_as_percent_of_the_mean_size": 7.7, "mean_absolute_difference_in_changes_between_members_as_percent_of_their_mean_size": 31.7}, "r²SCAN-D4 against ωB97M-V": {"on_each_member's_sign": {"agree": 4, "disagree": 0}, "on_each_pair's_order": {"agree": 5, "disagree": 0, "too_close_to_tell": 1}, "mean_difference": 0.0875, "mean_absolute_difference_as_percent_of_the_mean_size": 11.5, "mean_absolute_difference_in_changes_between_members_as_percent_of_their_mean_size": 47.5}, "B2GP-PLYP-D3(BJ) against ωB97M-V": {"on_each_member's_sign": {"agree": 4, "disagree": 0}, "on_each_pair's_order": {"agree": 5, "disagree": 0, "too_close_to_tell": 1}, "mean_difference": 0.152, "mean_absolute_difference_as_percent_of_the_mean_size": 10.2, "mean_absolute_difference_in_changes_between_members_as_percent_of_their_mean_size": 17.5}, "CCSD(T) against ωB97M-V": {"on_each_member's_sign": {"agree": 2, "disagree": 0}, "on_each_pair's_order": {"agree": 1, "disagree": 0}, "mean_difference": 0.13, "mean_absolute_difference_as_percent_of_the_mean_size": 10.9, "mean_absolute_difference_in_changes_between_members_as_percent_of_their_mean_size": 10.9}}}, {"quantity": "the peak of the total cross section for ionisation by electrons, in Å²", "methods_and_checks": ["The binary-encounter-Bethe (BEB) model, on PySCF's Hartree–Fock orbitals with its threshold moved to DFT's ionisation energy, or on G₀W₀'s levels from ωB97X-D3(BJ). Both have core potentials beyond Ne. On 1 measured peak cross section of a transition metal's compound, BEB on Hartree–Fock's levels is off by 0.30 Å² (2.0%), but that is too few to judge."], "members": [{"member": "MoCpCl", "BEB on Hartree–Fock's levels": 18.9, "BEB on G₀W₀'s levels": 22.0}, {"member": "MoCpCl(CO)", "BEB on Hartree–Fock's levels": 20.8, "BEB on G₀W₀'s levels": 24.3}, {"member": "MoCpCl(CO)2", "note": "The triplet of MoCpCl(CO)2 lies too close to its singlet to be sure of its spin.", "BEB on Hartree–Fock's levels": 23.1, "BEB on G₀W₀'s levels": 26.9}, {"member": "MoCpCl(CO)3", "BEB on Hartree–Fock's levels": 25.5, "BEB on G₀W₀'s levels": 30.0}], "agreement": {"BEB on G₀W₀'s levels against BEB on Hartree–Fock's levels": {"on_each_member's_sign": {"agree": 4, "disagree": 0}, "on_each_pair's_order": {"agree": 6, "disagree": 0}, "mean_difference": 3.72, "mean_absolute_difference_as_percent_of_the_mean_size": 16.9, "mean_absolute_difference_in_changes_between_members_as_percent_of_their_mean_size": 20.4}}}, {"quantity": "the mean static electronic polarisability, in Å³", "methods_and_checks": ["ωB97M-V without its VV10 term, in PySCF, with all electrons in x2c-TZVPPall and diffuse functions. The polarisability is the electronic part alone, from the dipole in small static fields. The check that follows covers only the members that are marked as within it. On 16 measured polarisabilities (of hydrides, halides, three metallocenes and OsO4), ωB97M-V is off by a mean of 0.31 Å³ (3.6%), which passes the limit of 6% that was set beforehand, as do its trends."], "members": [{"member": "MoCpCl", "ωB97M-V": 15.3}, {"member": "MoCpCl(CO)", "ωB97M-V": 18.0}, {"member": "MoCpCl(CO)2", "note": "The triplet of MoCpCl(CO)2 lies too close to its singlet to be sure of its spin.", "ωB97M-V": 20.1}, {"member": "MoCpCl(CO)3", "ωB97M-V": 22.2}]}]}